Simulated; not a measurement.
{"formula": "Sc4SiPSe2", "space_group": "P2/m", "property": "plasma frequency and Fermi velocity", "method": {"name": "r²SCAN", "program": "The DFT code and BoltzTraP2 26.3.1", "known_error": "In our tests on 28 metals, its plasma frequencies missed the measured ones by 13% in the median and were mostly too high, most of all in the magnets Fe and FeSn, at 1.7 and 2.6 times the measured."}, "notes": ["BoltzTraP2 interpolated the bands from 950 irreducible k-points. The sums over the Fermi surface are at 300 K, without spin–orbit coupling. The plasma frequency is Drude's, unscreened. All electrons are taken to have one mean free path λ, which isn't calculated. Correlations that make electrons heavier are left out."], "structure": {"cell": {"a": 6.638, "b": 3.826, "c": 6.71, "beta": 109.19}, "sites": [["Sc", "2m", 0.2572, 0, 0.7707], ["Sc", "2n", 0.2452, 0.5, 0.2333], ["Si", "1a", 0, 0, 0], ["P", "1e", 0.5, 0.5, 0], ["Se", "1f", 0, 0.5, 0.5], ["Se", "1g", 0.5, 0, 0.5]], "relaxed_in": "r²SCAN", "starting_structure": "a calculated one from the Alexandria database"}, "values": {"plasma_frequency_eV": 3.72, "rms_fermi_velocity_1e5_m_per_s": 6.41, "resistivity_times_mean_free_path_1e-16_ohm_m2": 23.0, "lowest_plasma_frequency_eV": 3.43, "highest_plasma_frequency_eV": 3.87, "resistivity_times_mean_free_path_along_best_axis_1e-16_ohm_m2": 21.4, "resistivity_times_mean_free_path_along_worst_axis_1e-16_ohm_m2": 25.8}, "ground_state": {"method": "r²SCAN", "program": "dft", "energy_above_hull_meV_per_atom": 22, "magnetic_order": "none"}, "notes_on_the_results": {"notes": ["The plasma frequency is 3.87 eV along b, 3.84 at 5° from a and 3.43 at 5° from the normal to the ab plane, with a root mean square of 3.72. On their own k-mesh, these sums have 0.26 states per eV and atom at the Fermi level.", "The resistivity times λ is 21.4 × 10⁻¹⁶ Ω m² along b, 22.1 at 2° from a and 25.8 at 2° from the normal to the ab plane, with a harmonic mean of 23.0."]}, "run_times": {"this_property": ["r²SCAN single point with band energies, 5 runs (8 atoms, 250 k-points): from 9 s (bands at 134 k-points) to 24 s (bands at 950 k-points) on 16 vCPUs (AMD EPYC), summing to 66 s.", "BoltzTraP2, band interpolation and Boltzmann transport, 3 runs (8 atoms, 5 bands): from 4 s (134 irreducible k-points) to 7 s (950 irreducible k-points) on 4 vCPUs (AMD EPYC), summing to 15 s.", "Together these used 19 vCPU-minutes."]}}